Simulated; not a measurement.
{"step": "CHC* → C2* + H*", "face": "Cu(111)", "about": "Part of a network of reactions for the thermal atomic layer deposition of Cu on itself. The slab was cut from the crystal at rev-vdW-DF2's lattice (a = 3.608 Å), and is 6.2 Å thick, with its lowest 50% of atoms held. In rev-vdW-DF2's tests of this slab with Cl, CO and an adatom, a finer k-mesh than the energies' moved an energy of adsorption by up to 0.02 eV (1.4%), a wider cell (where the site was the same) by 0.03 eV (2.2%), and more held layers by 0.04 eV (3.0%), where the percentages are of those energies' mean size.", "method": "Plane-wave PAW DFT in our DFT code. rev-vdW-DF2 made the structures and vibrations, from starts that learned potentials proposed, and r²SCAN+rVV10, optB88-vdW and RPBE are single points on those structures. optB88-vdW is close kin to rev-vdW-DF2, so their agreement shows little, and RPBE has no dispersion, so it binds large fragments too weakly. A star marks what is adsorbed. Each fragment is alone in its cell on a clean face, where a film that grows is crowded and rough. Energies are electronic, with no zero-point energy unless they say so. The slab is Cu64, with its lowest 32 atoms held, in a cell of 0.90 nm² by 22.5 Å, with a dipole correction. Its k-mesh is 2×2 shifted for structures and 4×4 shifted for energies, which are extrapolated from a Gaussian smearing of 0.2 eV. Each energy had a search for lower electronic states. rev-vdW-DF2's also tested for a magnet, and the other methods have spin only where it found one. Wavenumbers are with the slab held still, so by the reduced mass the stretch of a bond to one of its atoms is too low, by up to about half where that atom is much the lighter. Reactants and products are each at their lowest found, and apart, from runs that aren't among those timed here. Atoms count as bonded within 1.22 times the sum of their covalent radii plus 0.1 Å, and hollows of different stacking aren't told apart.", "search": "The learned potential PET-MAD began 18 scans and 40 guesses with the bonds half made, and refined the lowest, which it also tried at 24 other places. Another learned potential climbed from 32 copies of the lowest tops. DFT tried 1 of the lowest paths, and a lower one may exist. Moves between sites and conformers are taken to be faster than the step. One calculator jumped between all these structures, which is the likely cause of any warning on its trajectory's energy.", "known_errors": ["Against 15 barriers of small molecules on Ru, Rh, Ir and NiAl, derived from measurements (three are those of functionals that match molecular beams, one of them RPBE), the mean absolute error was 0.41 eV (46% of the mean size) in rev-vdW-DF2, 0.50 (55%) in r²SCAN+rVV10, 0.35 (39%) in optB88-vdW and 0.16 (18%) in RPBE. On average rev-vdW-DF2 put the 7 from the gas 0.56 eV (77%) too low, the 5 splittings on the surface 0.29 eV (31%) too low and the 3 recombinations 0.28 eV (22%) too high. In rev-vdW-DF2, 29 differences between them of over 0.2 eV (0.87 on average) were 58% off, and 86% had the right sign. So rev-vdW-DF2 missed our pass mark (0.2 eV and 25%, with differences under 50% off and 85% right in sign). RPBE met it. Trends between faces are barely tested. No measured case had a halogen, a precursor or a large ligand, or was on Mo or a silicide.", "A random 162 steps were searched again on PET-MAD alone, about three times as hard and from another seed. In rev-vdW-DF2 its top was over 0.1 eV lower (about 14% of a typical barrier) in 24, and that much higher in 11. Only 10 of the lower ones were converged saddles that lead to the products, and those were at most 0.5 eV lower.", "As a test of the program alone, VASP made r²SCAN+rVV10 single points on the same structures for 1099 steps of smaller fragments without spin. Its barriers differed from our DFT code's by a mean 0.004 eV (0.6% of their mean size), and by at most 0.03."], "outcome": "The top is a saddle that was converged on DFT's forces, with a negative curvature along its mode. DFT relaxations from its two sides gave the structures before and after it. Those could stop at 0.05 eV/Å, so either may be a shelf and no true minimum.", "top_above_the_reactants_eV": {"rev-vdW-DF2": 1.45, "r²SCAN+rVV10": 1.4, "optB88-vdW": 1.5, "RPBE": 1.51, "range": "0.11 eV, 8% of their mean size (0.10 eV without RPBE)"}, "reaction_energy_eV": {"rev-vdW-DF2": 0.56, "r²SCAN+rVV10": 0.42, "optB88-vdW": 0.57, "RPBE": 0.62, "range": "0.20 eV, 37% of their mean size (0.15 eV without RPBE)", "signs": "agree"}, "rates": {"about": "By transition-state theory, at kT/h over the highest in free energy of the top and the two sides, with no tunnelling, diffusion or count of equivalent paths. Where two fragments meet, a constant is per site, and is to be multiplied by both coverages. The adsorbate's atoms vibrate harmonically on a rigid slab, with imaginary modes and those under 50 cm⁻¹ raised to that, which understates the entropy of what is loosely bound.", "°C": [200, 300, 400], "forward": {"rev-vdW-DF2_zero_point_change_to_the_top_eV": -0.16, "rev-vdW-DF2_prefactor_over_the_top_at_300_°C_per_s": "5.4e+12", "log10_rate_constant_per_s": {"rev-vdW-DF2": [-1.1, 1.4, 3.1], "r²SCAN+rVV10": [-0.6, 1.8, 3.5], "optB88-vdW": [-1.6, 0.9, 2.7], "RPBE": [-1.8, 0.8, 2.6], "range": [1.2, 1.0, 0.9], "range_without_RPBE": [1.0, 0.9, 0.8]}}, "backward": {"rev-vdW-DF2_zero_point_change_to_the_top_eV": -0.07, "rev-vdW-DF2_prefactor_over_the_top_at_300_°C_per_s": "1.2e+13", "log10_rate_constant_per_s": {"rev-vdW-DF2": [4.3, 5.9, 7.0], "r²SCAN+rVV10": [3.3, 5.0, 6.3], "optB88-vdW": [3.8, 5.5, 6.7], "RPBE": [4.2, 5.8, 7.0], "range": [1.0, 0.9, 0.7], "range_without_RPBE": [1.0, 0.9, 0.7]}}}, "in_rev-vdW-DF2": {"apart": {"CHC*": "C to 3 Cu (×2)", "C2*": "C to 3 Cu (×2)", "H*": "H to 3 Cu"}, "along_the_path": {"before": {"eV_against_the_top_on_the_structures_mesh": -1.46, "parting_C2–H3_Å": 1.09, "bonded": "C to 3 Cu (×2)"}, "top": {"eV_against_the_top_on_the_structures_mesh": 0.0, "parting_C2–H3_Å": 1.54, "bonded": "C to 3 Cu (×2); H to 1 Cu"}, "after": {"eV_against_the_top_on_the_structures_mesh": -0.73, "parting_C2–H3_Å": 2.95, "bonded": "C to 3 Cu (×2); H to 3 Cu"}}, "at_the_top": {"bonds_to_the_slab_Å": {"C1–Cu(s)": [1.93, 2.09, 2.09], "C2–Cu(s)": [2.03, 2.11, 2.2], "H3–Cu(s)": [1.74]}, "own_bonds_Å": {"C1–C2": 1.3}, "bader_charge_e": -0.93, "bader_charges_e": {"C1": -0.46, "C2": -0.43, "H3": -0.04}, "work_function_eV": {"clean": 5.02, "with_it": 5.21}, "d_band_centre_of_the_bonded_atoms_when_clean_eV": -2.44, "largest_move_of_a_slab_atom_Å": 0.21, "wavenumbers_cm-1": "1002i 297 306 336 363 402 699 1020 1565", "structure_Å": "C1 0.00 0.00 1.32; C2 -1.15 -0.61 1.45; H3 -1.23 -2.11 1.08; Cu(s) 1.33 0.80 0.19; Cu(s) 0.15 -1.56 -0.05; Cu(s) -1.33 0.90 -0.01; Cu(s) -2.55 -1.38 0.20"}}, "run_times": ["a search for a fragment's poses with the learned potential PET-MAD (67 atoms): 107 s on 16 vCPUs (AMD EPYC).", "a search for a step's saddles with the learned potential PET-MAD (67 atoms): 1,006 s on 16 vCPUs (Intel Xeon).", "rev-vdW-DF2 search for a saddle and its ends in our DFT code, with the learned potential PET-MAD choosing the steps (67 atoms): 439 s on 16 vCPUs (Intel Xeon).", "rev-vdW-DF2 relaxation of a slab in our DFT code (64 atoms): 33 s on 16 vCPUs (AMD EPYC).", "rev-vdW-DF2 single point on a slab in our DFT code, with a search for lower electronic states, 3 runs (64 to 67 atoms): 61 to 359 s each on 16 vCPUs (AMD EPYC, Intel Xeon).", "r²SCAN+rVV10 single point on a slab in our DFT code, with a search for lower electronic states, 2 runs (64 to 67 atoms): 156 to 257 s each on 16 vCPUs (AMD EPYC, Intel Xeon).", "optB88-vdW single point on a slab in our DFT code, with a search for lower electronic states, 2 runs (64 to 67 atoms): 51 to 78 s each on 16 vCPUs (AMD EPYC, Intel Xeon).", "RPBE single point on a slab in our DFT code, with a search for lower electronic states, 2 runs (64 to 67 atoms): 40 to 42 s each on 16 vCPUs (AMD EPYC).", "searches for saddles and their ends with a learned potential, and not DFT (67 atoms): 4 s on one shared H100.", "rev-vdW-DF2 force constants of an adsorbate by finite differences in our DFT code (67 atoms): 238 s on 16 vCPUs (AMD EPYC)."]}